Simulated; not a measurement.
{"formula": "In3AsS3", "space_group": "Cm", "property": "second-order optical susceptibility", "method": {"name": "r²SCAN perturbation theory to third order, for the electrons at low frequency with the ions held, on the structure from r²SCAN+rVV10", "program": "The DFT code, with our own scripts for the figures over directions", "known_error": "In our tests on CdTe, ZnGeP₂, GaAs and ZnO, whose gaps in r²SCAN are under 1.5 eV, the largest entries were 1.2, 1.2, 1.35 and 3.2 times those measured with infrared light (ZnO's by Zu et al., arXiv:2304.14532), and a smaller entry was far rougher."}, "notes": ["The response has local fields but no excitons, and keeps r²SCAN's own gap, which is about 0.8 eV on its k-mesh, though a mesh can miss the band edges.", "d is half of χ⁽²⁾, in Voigt's notation with x along a, y along b and z normal to both. Symmetry, and Kleinman's at low frequency, gives the entries that aren't listed, and all change sign in the inverted crystal.", "A powder's d is Kurtz and Perry's root mean square over orientations, which ignores phase matching. The largest d is a size, without its sign."], "caution": "The crystal's structure or ground state is in some doubt; see the notes after the results.", "values": {"powder_d_pm_per_V": 26.7, "largest_d_with_pump_and_harmonic_polarised_alike_pm_per_V": 42.8, "light_polarised_for_that_d": "at θ = 79° from z and φ = 0° from x", "d_pm_per_V": {"d11": 38.3, "d32": -26.5, "d13": -17.9, "d31": 15.3, "d12": 9.02, "d33": 8.34}, "refractive_indices_for_light_polarised": {"at θ = 23° from z and φ = 0° from x": 2.503, "at θ = 67° from z and φ = 180° from x": 2.576, "along b": 2.65}, "miller_ratio_pm_per_V": 0.149}, "structure": {"cell": {"a": 13.635, "b": 4.058, "c": 7.06, "beta": 101.59}, "sites": [["In", "2a", 0, 0, 0], ["In", "2a", 0.2192, 0, 0.7627], ["In", "2a", 0.4801, 0, 0.4857], ["As", "2a", 0.4142, 0, 0.8036], ["S", "2a", 0.1797, 0, 0.0798], ["S", "2a", 0.6669, 0, 0.5459], ["S", "2a", 0.917, 0, 0.2902]], "relaxed_in": "r²SCAN+rVV10", "starting_structure": "a calculated one, made by putting other elements into a structure from the Materials Project or the Crystallography Open Database and relaxing it with the learned potential PET-OMat"}, "ground_state": {"method": "r²SCAN+rVV10", "program": "dft", "energy_above_hull_meV_per_atom": 73, "magnetic_order": "none"}, "notes_on_the_results": {"notes": ["Miller's ratio is the powder's d over the cube of the mean linear susceptibility. The run bounds its own numerical error at 0.01 pm/V in an entry of d.", "The remaining notes are on the crystal's structure and ground state.", "At its size, the gap in r²SCAN+rVV10 is typically 20 to 40% too narrow, by our tests, and can be under half the real one."]}, "run_times": {"this_property": ["r²SCAN DFPT Raman tensors and χ⁽²⁾ with their ground state (7 atoms, 144 k-points, 1,008-point k-mesh for the density and further k-points of its own for the field's response): 10 min on 16 vCPUs (AMD EPYC)."]}}